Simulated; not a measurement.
{"formula": "Ni7Ge", "space_group": "Fm-3m", "property": "plasma frequency and Fermi velocity", "method": {"name": "r²SCAN", "program": "The DFT code and BoltzTraP2 26.3.1", "known_error": "In our tests on 28 metals, its plasma frequencies missed the measured ones by 13% in the median and were mostly too high, most of all in the magnets Fe and FeSn, at 1.7 and 2.6 times the measured."}, "notes": ["BoltzTraP2 interpolated the bands from 511 irreducible k-points. The sums over the Fermi surface are at 300 K, without spin–orbit coupling. The plasma frequency is Drude's, unscreened. All electrons are taken to have one mean free path λ, which isn't calculated. Correlations that make electrons heavier are left out.", "These are the figures of the magnetic order that is given, and can change much with that order.", "The remaining notes are on the crystal's structure and ground state.", "r²SCAN can give a metal moments that are too large, or that the real one lacks, and can choose the wrong order."], "values": {"plasma_frequency_eV": 3.91, "rms_fermi_velocity_1e5_m_per_s": 2.67, "resistivity_times_mean_free_path_1e-16_ohm_m2": 10.6, "spin_polarisation_of_current_percent": 23}, "structure": {"cell": {"a": 7.02}, "sites": [["Ni", "4a", 0, 0, 0], ["Ni", "24d", 0, 0.25, 0.25], ["Ge", "4b", 0.5, 0.5, 0.5]], "relaxed_in": "r²SCAN", "starting_structure": "a calculated one from the Alexandria database"}, "ground_state": {"method": "r²SCAN", "program": "dft", "energy_above_hull_meV_per_atom": 21, "magnetic_order": "ferromagnetic"}, "notes_on_the_results": {"notes": ["The mean plasma frequency is 3.07 eV for the majority spin and 2.42 eV for the minority spin, which add in squares. In these sums the two spins have 0.14 and 0.75 states per eV and atom, with root-mean-square velocities of 5.24 and 1.80 × 10⁵ m/s. With one relaxation time, the current's spin polarisation is 23%, in favour of the majority spin."]}, "run_times": {"this_property": ["r²SCAN single point with band energies, 2 runs (8 atoms, 1,024 k-points, spin-polarised): 18 s (bands at 84 k-points) and 20 s (bands at 45 k-points) on 4 vCPUs (AMD EPYC).", "r²SCAN single point with band energies, 5 runs (8 atoms, 1,024 k-points, spin-polarised): from 13 s (bands at 220 k-points) to 44 s (bands at 511 k-points) on 16 vCPUs (AMD EPYC), summing to 1.7 min.", "BoltzTraP2, band interpolation and Boltzmann transport, 4 runs (8 atoms, 16 bands): from 14 s (45 irreducible k-points) to 27 s (511 irreducible k-points) on 4 vCPUs (AMD EPYC), summing to 71 s.", "Together these used 34 vCPU-minutes."]}}